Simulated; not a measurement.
{"formula": "RbBa2PaO5", "space_group": "Immm", "property": "orbital make-up of the electronic states", "method": {"name": "r²SCAN, with Löwdin's projections of the states", "program": "our DFT code", "known_error": "In our tests on 61 crystals, our DFT code and VASP agreed within 0.05 eV on a centre and 1 point on a share nine times in ten, but another choice of orbitals often changes a share by 10 to 60% of itself, and typically moves a centre by 0.1 eV, or by 0.3 for an early metal's d and 0.7 for a metal's p."}, "notes": ["Our DFT code projects the states on free atoms' orbitals, made orthogonal by Löwdin's method, and our own script averages over energy, so counts and shares are approximate.", "A shell's centre is the mean energy of the middle 80% of its filled states, over all its element's atoms, and its marks are the means around their 10% and 90% points. Its count includes its share of the bonds, so a formally empty shell has one too.", "What a shell has below the lowest energy that is counted, as in the 2s bands of N, O and F, is left out, so its count can be short.", "Energies are from the valence-band top, and states are counted down to −12 eV, or −17 for Rb 4p and Ba 5p. A shell may have gaps between its marks, so its centre is a mean and needn't be a level. Weight in a distant band can pull a mark far out, and the centre too.", "In reality the 5f states of Pa are much changed by spin–orbit coupling and by correlation, which are left out, so their figures are only a rough guide.", "The shares of the highest filled and the lowest empty state are means over any states that are degenerate with them. Those within 0.3 eV can differ, since a flatter band nearby can outweigh that state.", "The rest of the states lies in shells that aren't named, such as most elements' outer s, or in no orbital, as between the atoms. Most metals' empty p shells aren't projected on, so their neighbours' counts and shares take in part of that weight.", "The empty d shell of Ba is projected on for the shares, and not for the counts.", "The d shells of Ba and Pa are wide enough to take in part of the neighbours' states, so their weight in the filled states can be too high.", "These states are calculated without spin–orbit coupling, which would split Ba 5p and Rb 4p.", "The remaining notes are on the crystal's structure and ground state.", "Few compounds of Pa have been made, so a missing competing phase is likelier than usual.", "Where empty 5f levels set the gap, that in r²SCAN can be far narrower than a hybrid functional's, and we haven't tested it against measurement.", "With spin–orbit coupling a gap in r²SCAN is usually too narrow, so it needn't be nearer the real one than the gap without."], "structure": {"cell": {"a": 4.432, "b": 6.614, "c": 12.456}, "sites": [["Rb", "2a", 0, 0, 0], ["Ba", "4j", 0.5, 0, 0.2739], ["Pa", "2c", 0.5, 0.5, 0], ["O", "2d", 0.5, 0, 0.5], ["O", "8l", 0, 0.2173, 0.3689]], "relaxed_in": "r²SCAN", "starting_structure": "a calculated one from the Alexandria database"}, "values": {"filled_shells": {"Rb 4p": {"electrons_per_atom": 6.0, "centre_eV": -10.48, "lower_mark_eV": -10.7, "upper_mark_eV": -10.4}, "Ba 5p": {"electrons_per_atom": 5.9, "centre_eV": -11.0, "lower_mark_eV": -11.3, "upper_mark_eV": -10.2}, "Pa 6d": {"electrons_per_atom": 1.8, "centre_eV": -2.67, "lower_mark_eV": -5.7, "upper_mark_eV": -1.8}, "Pa 5f": {"electrons_per_atom": 1.6, "centre_eV": -1.47, "lower_mark_eV": -2.5, "upper_mark_eV": -0.4}, "O 2p": {"electrons_per_atom": 5.0, "centre_eV": -1.59, "lower_mark_eV": -2.9, "upper_mark_eV": -0.5}}, "shares_within_0.3_eV_of_the_valence_band_top_percent": {"O 2p": 76, "Pa 5f": 8, "Ba 5d": 5, "the rest": 11}, "shares_within_0.3_eV_of_the_conduction_band_bottom_percent": {"Pa 5f": 76, "Ba 5d": 18, "O 2p": 1, "Pa 6d": 1, "the rest": 4}, "shares_of_the_highest_filled_state_percent": {"O 2p": 79, "Ba 5d": 5, "Pa 5f": 3, "the rest": 12}, "shares_of_the_lowest_empty_state_percent": {"Pa 5f": 50, "Ba 5d": 41, "O 2p": 1, "Pa 6d": 1, "the rest": 6}}, "ground_state": {"method": "r²SCAN", "program": "our DFT code", "energy_above_hull_meV_per_atom": 11, "magnetic_order": "none"}, "notes_on_the_results": {"notes": ["The highest energy at which Rb 4p holds most of the states is −10.32 eV, and the next band begins 6.30 eV above that. The highest energy at which Ba 5p holds most of the states is −10.67 eV, with no empty range between that and the next filled states."]}, "run_times": {"this_property": ["Our DFT code, r²SCAN single point with density of states, 2 runs (9 atoms, 6×6×6 k-mesh, 13×13×13 k-mesh for the density of states): 25 to 52 s each on 16 vCPUs (Intel Xeon).", "Of these, the runs added for the analysis of the shells (methods run: r²SCAN) used 14 vCPU-minutes.", "Of these, the runs added for the analysis of the band edges (methods run: r²SCAN) used 6.7 vCPU-minutes.", "A calculation may also rest on runs that weren't added for it."]}}